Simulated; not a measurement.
{"formula": "SrV2O6", "space_group": "C2/m", "property": "point defect", "of": {"defect": "Li on Sr's site"}, "method": {"name": "r²SCAN supercell at one k-point, searched from several starting structures in PBEsol, corrected for its size, and set against HSE06's band edges", "program": "VASP 6.6.1, with our DFT code for the band edges and the permittivity, and pydefect 0.10.1 for the correction", "known_error": "Twenty-four acceptors' levels were 0.26 eV from measured ones on average, and mostly too deep; formation energies were 0.5 eV off for Schottky and Frenkel pairs, nearly all in halides, and a like calculation of neutral oxygen vacancies was 0.8 eV off."}, "notes": ["Charges from +3 to −1 were calculated, in a supercell of 72 atoms whose images lie 9.8 Å apart. There, at one mean-value k-point, away from Γ, VASP relaxed 18 defect structures with PBEsol, and then, with r²SCAN, the best at each charge that the defect held. A relaxation stops, often at its first step in the second functional, once it is predicted to gain under 4 meV more in the first or 8 meV in the second, and that gain is counted. One that runs out of steps may have up to 50 meV left. The size correction (after Kumagai and Oba) uses a static permittivity of 9 to 32 by axis.", "The remaining notes are on the crystal's structure and ground state.", "In our tests on thirteen oxides of pentavalent V, the gap in r²SCAN was from 13% narrower than the measured one to 30% wider, and more often wider."], "caution": "Some of these results are doubtful; see the notes after them.", "values": {"host_band_gap_eV": 4.0, "stable_charges": [2, 1, -1], "further_charges_may_be_stable": true, "transition_levels": [{"charges": "+2/+1", "above_valence_band_eV": 1.33, "below_conduction_band_eV": 2.67}, {"charges": "+1/-1", "above_valence_band_eV": 1.35, "below_conduction_band_eV": 2.64}], "formation_energy_with_fermi_level_at_valence_band_top_eV": {"+2": -1.46, "+1": -0.12, "0": 1.63, "-1": 2.58}, "formation_energy_with_fermi_level_in_mid_gap_eV": 0.58, "growth_for_these_energies": {"favours_the_defect": "most", "chemical_potentials_from_elements_at_0_K_eV": {"Li": -3.47, "Sr": -6.91}, "in_equilibrium_with": ["the phases into which the crystal would decompose, in its place", "O₂ gas at 1000 K and 1 bar", "solid V₂O₅ from our own calculations", "solid Sr₂V₂O₇", "solid LiV₃O₈ from the Materials Project"]}, "unpaired_electrons": {"+2": 1, "+1": 0, "-1": 0}}, "structure": {"cell": {"a": 9.298, "b": 3.635, "c": 7.397, "beta": 109.35}, "sites": [["Sr", "2a", 0, 0, 0], ["V", "4i", 0.1858, 0, 0.6307], ["O", "4i", 0.0244, 0, 0.6794], ["O", "4i", 0.3019, 0, 0.4355], ["O", "4i", 0.3184, 0, 0.8488]], "relaxed_in": "r²SCAN", "starting_structure": "a calculated one from the Alexandria database"}, "ground_state": {"method": "r²SCAN", "program": "our DFT code", "energy_above_hull_meV_per_atom": 33, "magnetic_order": "none"}, "notes_on_the_results": {"notes": ["The perfect crystal gains by a distortion that a defect or a carrier set off in another calculation, so it is probably unstable at 0 K, and these numbers are for the undistorted form.", "Aligned by the mean electrostatic potential, HSE06's valence-band top lies 0.67 eV below r²SCAN's, and its conduction-band bottom 0.52 eV above r²SCAN's, whose gap is 2.80 eV with the supercell's settings. Unless it is said below, a deep level stays put while those edges move, so its depth changes by that edge's shift.", "The level (+1/−1) takes more than one electron at once (negative U), and there the charge 0 lies 0.40 eV higher.", "At a charge of −1, it has 4 O at 1.98 to 2.58 Å, where Sr had 6 O at 2.47 Å (of which 2 O are now 3.05 Å away), and lies 0.6 Å off the site. At a charge of +1, it has 3 O at 1.91 to 1.99 Å, where Sr had 6 O at 2.47 Å (of which 3 O are now 2.72 to 3.52 Å away), and lies 1.1 Å off the site, and one O atom has moved 1.3 Å off its site, and two O have formed a bond of 1.45 Å. At a charge of +2, with one unpaired electron and 90% of the atoms' spin on two O, it has 4 O at 1.93 to 2.48 Å, where Sr had 6 O at 2.47 Å (of which 2 O are now 3.11 to 3.26 Å away), and lies 0.8 Å off the site, and one O atom has moved 1.3 Å off its site, and two O have formed a bond of 1.34 Å. At a charge of +3, with two unpaired electrons and 92% of the atoms' spin on four O and one V, it has 4 O at 1.93 to 2.43 Å, where Sr had 6 O at 2.47 Å (of which 2 O are now 2.95 to 3.10 Å away), and lies 0.7 Å off the site, and one O atom has moved 1.2 Å off its site, and two O have formed a bond of 1.32 Å.", "These energies put the crystal 29 meV per atom above its competing phases of other formulas, which is within the functional's error, so it is taken as level with them, which narrows the chemical potentials' range or fixes them.", "The following capture's numbers are only for information, and aren't settled, since its level may in truth be shallow. At a charge of 0 the defect can capture an electron from the conduction-band bottom, which frees 3.05 eV. The atoms then move, by 4.2 amu^½ Å in mass-weighted distance, and give 1.55 eV to phonons, so the emission peaks at 1.49 eV. Of that relaxation, 0.26 eV is the correction for the cell's size, mostly for the ions' polarisation beyond it. The motion and its forces are only those within the cell. By the forces that set off that motion, the phonons' mean energy is 67 meV, and so the Huang–Rhys factor is 23. That makes the band 0.76 eV wide at half its height in the cold, and 0.82 eV at 300 K. The two states' parabolas cross 0.36 eV up, which is the classical barrier to capture without light. Any error in HSE06's gap passes into these energies. This capture is at the level (0/−1), 0.95 eV above the valence-band top and 3.05 eV below the conduction-band bottom. That isn't among the levels above, since the state at a charge of 0 misses being stable by 0.40 eV where it comes nearest. In that state, with one unpaired electron and 73% of the atoms' spin on two O, it has 3 O at 1.94 Å, where Sr had 6 O at 2.47 Å (of which 3 O are now 3.18 to 3.20 Å away), and lies 0.9 Å off the site.", "At a charge of +3 at least one starting structure didn't settle, or rearranged the whole cell, and is left out. Not every starting structure settled in the search for a distortion that traps a hole at a charge of −1, so a lower state at a charge of 0 may have been missed.", "These further numbers aren't settled. At a charge of 0 the search for a trapped hole found one that is bound by 1.22 eV, but without the hole that structure relaxes in PBEsol to 0.15 eV below the counted one at −1. The distortion that traps the hole costs 1.01 eV, so that its light would peak at 1.76 eV.", "At a charge of +3 the last hole lies on the host, is repelled by the defect, and is bound by less than the valence-band top moves from r²SCAN to HSE06, so that charge isn't counted. Whether a charge more positive than +2 is stable isn't known, since that turns on an energy that this method can't give.", "These numbers aren't settled, and are only for information. With the Fermi level at the valence-band top, the formation energy came out at −2.02 eV at a charge of +3. Counted from the valence-band top, the runs put the level (+3/+2) at 0.57 eV.", "O₂ is taken as no richer than at 1000 K and 1 bar, and all else is at 0 K. With the Fermi level less than 0.73 eV above the valence-band top, or less than 1.41 eV below the conduction-band bottom, its energy is below zero, so it would form until it had pushed the Fermi level back.", "Each charge's spin was chosen at a k-point that splits degenerate levels, and in PBEsol unless another came close there, so a higher one may be the true one. This Li has no valence electron left to give once the defect's charge is −1, so at +1 the further holes are on the host's atoms. Only the nearest neighbours are listed, so longer bonds may be left out. In such a compound of V, HSE06's gap may be too wide as well as too narrow, and the levels' depths err with it. The edges' error also passes into the formation energies of charged states, and of those with a shallow or localised carrier.", "The remaining notes are on the crystal's structure and ground state.", "The crystal lies 33 meV per atom above another structure of this formula, a measured one (COD 1540209) in space group Pnma."]}, "run_times": {"this_property": ["Our DFT code, r²SCAN single point (9 atoms, 100 k-points): 10 s on 4 vCPUs (Intel Xeon).", "Our DFT code, HSE06 single point with band energies (9 atoms, 100 k-points, bands at 2 k-points): 44 s on 16 vCPUs (AMD EPYC).", "Our DFT code, r²SCAN single point with band energies (9 atoms, 192 k-points, bands at 4 k-points): 12 s on 4 vCPUs (Intel Xeon).", "Our DFT code, r²SCAN DFPT Γ-point phonons, permittivity and Born charges with their ground state (9 atoms, 120 k-points, further k-points of its own for the field's response): 17 s on 16 vCPUs (AMD EPYC).", "pydefect, finite-size charge corrections, 35 runs: 2 to 5 s each on 4 vCPUs, summing to 91 s.", "Its runs, timed or not, include those on the perfect crystal, and any on an element, but not those behind its hull of competing phases."]}}